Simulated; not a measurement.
{"formula": "Al2SeO6", "space_group": "Pnnm", "property": "phonon spectrum", "method": {"name": "harmonic phonons by finite displacements in r²SCAN", "program": "The DFT code for the forces and phonopy 4.13 for the interpolation, with our own scripts for the force constants and sums", "known_error": "In our tests of r²SCAN on insulators without moments, the highest optical frequency at Γ, without any longitudinal shift, was typically 1.3% from the measured one (91 crystals) and the entropy at 298 K 1.2% (62), with nine in ten within about 6 and 4%, but one soft polar mode was 30% too low."}, "notes": ["The force constants are from frozen waves at 8 distinct wavevectors, on a superlattice that is at least 8 Å across.", "The LO–TO splitting is from Born charges and ε∞ found by perturbation theory with r²SCAN.", "The optical frequencies at Γ are without the shift of the longitudinal modes.", "On a superlattice under 10 Å across the displacements may be off by 5% or more, since it has few of the long waves on which they rest.", "The sums over the modes are given whether or not the crystal survives to each temperature, and leave out anharmonicity and thermal expansion.", "An instability between the calculated wavevectors could be missed, as could a weak one to a uniform strain.", "The Debye temperature is that of a Debye spectrum with the same mean frequency, and can lie far from the usual one, which rests on the sound waves.", "The dispersion's lines are in the reciprocal axes of the conventional cell, and run from Γ up to the wave that doubles the primitive cell. A point with * is interpolated, which is least sure for the lowest branches, and can make a real mode imaginary. At ζ = 0 the longitudinal modes have their shift for that direction. On a superlattice under 10 Å across, a low mode with * can be off by half or more, as one was in our test of HfVGe.", "Wavevectors q are in the reciprocal axes of the conventional cell.", "The remaining notes are on the crystal's structure and ground state.", "The gap in r²SCAN is typically 20 to 30% too narrow, by our tests."], "structure": {"cell": {"a": 4.474, "b": 4.775, "c": 7.928}, "sites": [["Al", "4e", 0, 0, 0.1912], ["Se", "2c", 0, 0.5, 0], ["O", "4g", 0.1995, 0.1852, 0], ["O", "8h", 0.2257, 0.6632, 0.163]], "relaxed_in": "r²SCAN", "starting_structure": "a calculated one from the Alexandria database"}, "values": {"has_imaginary_modes": false, "highest_frequency_cm-1": 879, "optical_frequencies_at_gamma_cm-1": [172, 181, 199, 250, 272, 304, 309, 311, 320, 340, 368, 388, 389, 397, 402, 409, 414, 431, 436, 447, 450, 453, 453, 460, 467, 470, 505, 518, 521, 527, 529, 543, 567, 594, 609, 637, 638, 661, 665, 683, 687, 694, 707, 712, 743, 752, 761, 775, 776, 782, 842], "highest_longitudinal_frequency_at_gamma_cm-1": 879, "frequencies_at_zone_boundary_cm-1": {"q = (0, 0, 1/2)": [102, 102, 116, 116, 188, 188, 253, 253, 287, 287, 353, 353, 354, 354, 363, 363, 398, 398, 409, 409, 434, 434, 452, 452, 455, 455, 484, 484, 497, 497, 531, 531, 550, 550, 562, 562, 639, 639, 643, 643, 666, 666, 681, 681, 700, 700, 728, 728, 769, 769, 782, 782, 849, 849], "q = (1/2, 0, 1/2)": [130, 130, 155, 155, 222, 222, 262, 262, 321, 321, 332, 332, 349, 349, 364, 364, 380, 380, 394, 394, 414, 414, 458, 458, 469, 469, 473, 473, 488, 488, 496, 496, 560, 560, 566, 566, 579, 579, 613, 613, 633, 633, 693, 693, 715, 715, 764, 764, 771, 771, 808, 808, 811, 811], "q = (0, 1/2, 0)": [141, 141, 172, 172, 250, 250, 258, 258, 305, 305, 310, 310, 328, 328, 346, 346, 395, 395, 399, 399, 423, 423, 434, 434, 454, 454, 456, 456, 502, 502, 502, 502, 555, 555, 575, 575, 600, 600, 662, 662, 663, 663, 703, 703, 709, 709, 759, 759, 766, 766, 787, 787, 823, 823], "q = (0, 1/2, 1/2)": [148, 148, 186, 186, 252, 252, 268, 268, 288, 288, 312, 312, 336, 336, 356, 356, 390, 390, 390, 390, 400, 400, 440, 440, 459, 459, 461, 461, 484, 484, 525, 525, 553, 553, 585, 585, 603, 603, 655, 655, 662, 662, 707, 707, 708, 708, 746, 746, 763, 763, 796, 796, 823, 823], "q = (1/2, 0, 0)": [151, 151, 178, 178, 186, 186, 255, 255, 312, 312, 318, 318, 351, 351, 356, 356, 409, 409, 410, 410, 426, 426, 429, 429, 452, 452, 466, 466, 495, 495, 511, 511, 570, 570, 572, 572, 585, 585, 590, 590, 638, 638, 692, 692, 721, 721, 758, 758, 772, 772, 784, 784, 838, 838], "q = (1/2, 1/2, 1/2)": [175, 175, 199, 199, 246, 246, 254, 254, 292, 292, 292, 292, 316, 316, 375, 375, 390, 390, 400, 400, 431, 431, 442, 442, 461, 461, 474, 474, 476, 476, 546, 546, 551, 551, 571, 571, 590, 590, 623, 623, 638, 638, 712, 712, 715, 715, 730, 730, 781, 781, 795, 795, 801, 801], "q = (1/2, 1/2, 0)": [186, 186, 200, 200, 254, 254, 256, 256, 267, 267, 278, 278, 356, 356, 372, 372, 372, 372, 393, 393, 431, 431, 435, 435, 447, 447, 472, 472, 495, 495, 534, 534, 565, 565, 569, 569, 619, 619, 620, 620, 623, 623, 702, 702, 723, 723, 739, 739, 760, 760, 801, 801, 805, 805]}, "dispersion_cm-1": {"(ζ, 0, 0)": {"ζ = 0": [0, 0, 0, 172, 181, 199, 250, 272, 304, 309, 316, 320, 340, 376, 388, 389, 397, 402, 409, 414, 436, 447, 450, 452, 453, 453, 460, 467, 470, 505, 518, 521, 527, 529, 564, 567, 594, 609, 637, 661, 665, 668, 683, 687, 707, 712, 743, 752, 758, 761, 775, 782, 842, 879], "ζ = 1/4*": [86, 94, 121, 187, 190, 198, 251, 263, 300, 308, 309, 324, 359, 363, 367, 374, 390, 402, 417, 424, 430, 437, 441, 447, 448, 455, 460, 475, 477, 494, 500, 525, 541, 548, 572, 573, 587, 600, 603, 635, 650, 653, 687, 699, 704, 735, 738, 758, 760, 774, 778, 785, 829, 867], "ζ = 1/2": [151, 151, 178, 178, 186, 186, 255, 255, 312, 312, 318, 318, 351, 351, 356, 356, 409, 409, 410, 410, 426, 426, 429, 429, 452, 452, 466, 466, 495, 495, 511, 511, 570, 570, 572, 572, 585, 585, 590, 590, 638, 638, 692, 692, 721, 721, 758, 758, 772, 772, 784, 784, 838, 838]}, "(0, ζ, 0)": {"ζ = 0": [0, 0, 0, 172, 181, 199, 250, 272, 304, 309, 311, 339, 340, 368, 388, 389, 399, 402, 409, 414, 431, 436, 447, 450, 453, 453, 460, 467, 483, 505, 518, 521, 529, 543, 567, 594, 609, 637, 638, 661, 665, 669, 683, 687, 694, 712, 743, 752, 761, 775, 776, 782, 840, 842], "ζ = 1/4*": [81, 94, 164, 179, 203, 222, 225, 253, 307, 307, 316, 318, 364, 364, 367, 368, 383, 385, 389, 406, 407, 419, 446, 452, 456, 458, 472, 496, 499, 503, 512, 513, 523, 549, 552, 588, 603, 635, 653, 656, 663, 664, 680, 688, 702, 727, 748, 754, 767, 769, 779, 788, 832, 835], "ζ = 1/2": [141, 141, 172, 172, 250, 250, 258, 258, 305, 305, 310, 310, 328, 328, 346, 346, 395, 395, 399, 399, 423, 423, 434, 434, 454, 454, 456, 456, 502, 502, 502, 502, 555, 555, 575, 575, 600, 600, 662, 662, 663, 663, 703, 703, 709, 709, 759, 759, 766, 766, 787, 787, 823, 823]}, "(0, 0, ζ)": {"ζ = 0": [0, 0, 0, 172, 181, 199, 250, 272, 304, 309, 311, 320, 340, 368, 388, 389, 397, 409, 414, 420, 431, 447, 450, 453, 453, 460, 467, 470, 473, 518, 521, 527, 529, 543, 567, 594, 609, 637, 638, 661, 665, 675, 683, 687, 694, 707, 712, 752, 761, 775, 776, 782, 842, 855], "ζ = 1/4*": [54, 58, 98, 142, 168, 214, 254, 271, 288, 295, 327, 331, 334, 369, 387, 391, 394, 395, 411, 423, 426, 444, 447, 452, 454, 460, 463, 483, 488, 509, 524, 531, 542, 545, 560, 581, 623, 638, 639, 659, 662, 672, 681, 689, 692, 708, 713, 744, 764, 774, 779, 783, 844, 854], "ζ = 1/2": [102, 102, 116, 116, 188, 188, 253, 253, 287, 287, 353, 353, 354, 354, 363, 363, 398, 398, 409, 409, 434, 434, 452, 452, 455, 455, 484, 484, 497, 497, 531, 531, 550, 550, 562, 562, 639, 639, 643, 643, 666, 666, 681, 681, 700, 700, 728, 728, 769, 769, 782, 782, 849, 849]}}, "density_of_states": {"bin_width_cm-1": 50, "percent_of_modes": [0, 1, 2, 5, 4, 6, 6, 10, 9, 11, 6, 8, 6, 5, 8, 8, 4, 0]}, "mean_frequency_cm-1": 491, "mean_frequency_by_element_cm-1": {"Al": 418, "Se": 350, "O": 538}, "debye_temperature_of_the_mean_frequency_K": 942, "widest_gap_cm-1": 0, "zero_point_energy_meV_per_atom": 91.3, "vibrational_free_energy_meV_per_atom": {"50 K": 91, "100 K": 91, "200 K": 87, "298 K": 78, "600 K": 20, "1000 K": -109}, "vibrational_entropy_J_per_K_mol_atoms": {"50 K": 0.2, "100 K": 1.4, "200 K": 6.0, "298 K": 11.3, "600 K": 24.9, "1000 K": 36.6}, "isochoric_heat_capacity_J_per_K_mol_atoms": {"50 K": 0.6, "100 K": 3.4, "200 K": 10.7, "298 K": 15.9, "600 K": 22.0, "1000 K": 23.8}, "isochoric_specific_heat_at_298_K_J_per_g_K": 0.625, "mean_on_site_force_constant_N_per_m": {"Al": 314, "Se": 772, "O": 305}, "rms_displacement_along_one_axis_at_298_K_Å": {"Al": 0.057, "Se": 0.048, "O": 0.062}, "rms_displacement_along_one_axis_at_0_K_Å": {"Al": 0.042, "Se": 0.03, "O": 0.048}, "rms_displacement_by_axis_at_298_K_Å": {"Al": {"a": 0.061, "b": 0.054, "c": 0.056}, "Se": {"a": 0.055, "b": 0.043, "c": 0.046}, "O": {"a": 0.065, "b": 0.059, "c": 0.062}}}, "ground_state": {"method": "r²SCAN", "program": "dft", "energy_above_hull_meV_per_atom": 38, "magnetic_order": "none"}, "notes_on_the_results": {"notes": ["The zone's boundary is listed only where a wave doubles the cell. The softest mode there has 39% of its kinetic energy on O, 37% on Se and 24% on Al, and moves the atoms mostly along a.", "The spectrum has no gap wider than 6 cm⁻¹."]}, "run_times": {"this_property": ["r²SCAN single point (18 atoms, 128 k-points): 15 s on 4 vCPUs (AMD EPYC).", "r²SCAN single point, 73 runs: from 7 s (18 atoms, 128 k-points) to 22 s (36 atoms, 64 k-points) on 16 vCPUs (AMD EPYC), summing to 19 min.", "r²SCAN DFPT permittivity and Born charges with their ground state (18 atoms, 75 k-points, further k-points of its own for the field's response): 12 s on 16 vCPUs (AMD EPYC).", "phonopy, phonon spectrum and thermal properties from given force constants (18 atoms): 6 s on 4 vCPUs (AMD EPYC).", "phonopy, phonon density of states from given force constants (18 atoms): 4 s on 4 vCPUs (AMD EPYC).", "phonopy, phonon dispersion from given force constants (18 atoms): 3 s on 4 vCPUs (AMD EPYC).", "Together these used 5.1 vCPU-hours."]}}